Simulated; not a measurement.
{"formula": "NdFeO3", "space_group": "Pnma", "property": "relaxed structure and ground state", "method": {"name": "PBEsol", "program": "VASP 6.6.1", "in_general": "The crystal is relaxed with density functional theory in VASP, a plane-wave PAW code, using PBEsol, a GGA functional, with spin. DFT starts from a learned potential's guess (PET-MAD or PET-OMat) where that lies near the starting structure, and from the starting structure too where the guess goes far. A few collinear magnetic orders are tried wherever a moment survives, and the relaxation keeps the starting symmetry unless such an order lowers it. All this is at 0 K, for perfectly ordered crystals, without zero-point energy, spin–orbit coupling, a Hubbard U or long-range dispersion forces. VASP gives the energies, forces and stresses, and our own optimiser moves the atoms and the cell, with the stress corrected for the finite cutoff.", "caveats": ["Holding 4f in the core can leave false steps in formation energy against La and Lu, which keep it in the valence. We haven't measured them in PBEsol. A frozen 4f shell overstates the lanthanides' contraction. In our r²SCAN tests against measured cells, insulators' volumes were typically 2% too large with Pr or Nd and 1 to 2% too small with Dy to Tm, against 0.5% too large with Y, La or Lu.", "Our PAW files hold the 4f electrons of Nd in the core, as those of a trivalent ion, so its 4f moments and levels are left out unless a method treats that shell by name."]}, "notes": ["Nd is calculated as trivalent, with its 4f electrons held in the core, so their moment and levels are left out.", "Holding 4f in the core can leave false steps in formation energy against La and Lu, which keep it in the valence. We haven't measured them in PBEsol. A frozen 4f shell overstates the lanthanides' contraction. In our r²SCAN tests against measured cells, insulators' volumes were typically 2% too large with Pr or Nd and 1 to 2% too small with Dy to Tm, against 0.5% too large with Y, La or Lu."], "structure": {"cell": {"a": 5.617, "b": 7.686, "c": 5.385}, "sites": [["Nd", "4c", 0.0588, 0.25, 0.4855], ["Fe", "4a", 0, 0, 0], ["O", "4c", 0.4757, 0.25, 0.5882], ["O", "8d", 0.2037, 0.5468, 0.7038]], "relaxed_in": "PBEsol", "starting_structure": "a measured one from the Crystallography Open Database", "before_relaxation": {"space_group": "Pnma", "cell": {"a": 5.589, "b": 7.762, "c": 5.449}, "sites": [["Nd", "4c", 0.0491, 0.25, 0.4891], ["Fe", "4a", 0, 0, 0], ["O", "4c", 0.476, 0.25, 0.5866], ["O", "8d", 0.2051, 0.5459, 0.7045]]}}, "values": {"volume_Å3_per_atom": 11.62, "density_g_per_cm3": 7.09, "formation_energy_eV_per_atom": -2.423, "band_gap_eV": 0.45, "least_direct_gap_eV": 0.45, "magnetic_order_without_4f_moments": "antiferromagnetic", "net_spin_moment_without_4f_moments_μB_per_formula_unit": 0.0, "largest_atomic_spin_moment_without_4f_moments_μB": 3.47}, "measured": ["Measured at 293 K: a = 5.589 Å, b = 7.762 Å and c = 5.449 Å (Streltsov and Ishizawa, Acta Crystallographica B, 1999; COD 2003124). The relaxed volume is 1.6% smaller. In the measured cell, the relaxed fractional coordinates put every atom within 0.06 Å of its measured place."], "notes_on_the_results": {"notes": ["Relaxed NdFeO₃: space group Pnma, 20 atoms in the primitive cell, 11.62 Å³ per atom, 7.09 g/cm³", "Neighbours: Nd has 8 O at 2.34 to 2.69 Å [1 more O at 3.12 Å]. Fe has 6 O (2 at 1.98, 2 at 2.00 and 2 at 2.03 Å) [FeO₆ octahedron]. O1 has 2 Fe at 1.98 Å (151° apart) and 2 Nd at 2.34 and 2.41 Å. O2 has 2 Fe at 2.00 and 2.03 Å (151° apart) and 3 Nd (1 at 2.38, 1 at 2.55 and 1 at 2.69 Å). The shortest Nd–Fe distance is 3.14 Å, Nd–Nd 3.78 Å and Fe–Fe 3.84 Å.", "Formation energy: −2.423 eV per atom, from double hcp Nd (space group P6_3/mmc), hcp Fe (space group P6_3/mmc, antiferromagnetic in PBEsol, unlike the real metal; PBEsol puts this form 36 meV per atom lower than bcc Fe) and O₂ molecules.", "Magnetism: antiferromagnetic, with no net moment. Spins are opposed in all of the Fe–Fe pairs at 3.84 Å and in all at 3.89 Å. The spins form alternating (110) layers, 2.3 Å apart. The pairs that O bridges at over 140° are Fe–O–Fe at 3.84 Å (151°) and 3.89 Å (151°), all opposed. The moments within atomic spheres, whose radii are about 0.4 of each atom's shortest bond and so grow with it, are Fe ±3.47 μB. Nd's 4f moment is left out, since its 4f electrons are held in the core.", "This is the lowest state found from 30 collinear starts. On one structure close to the final one, rougher runs with fewer k-points give the states these energies in meV per Fe, by the share of Fe–Fe pairs that are opposed: this order (all at 3.84 Å and all at 3.89 Å), −127; none at 3.84 Å and all at 3.89 Å, −42; none at 3.84 Å and half at 3.89 Å, −4.4; half at 3.84 Å and half at 3.89 Å, −0.6; parallel, 0. With each relaxed and with the full k-points, this state lies 26 meV per Fe below parallel spins. The list leaves out further states, from +7.1 up. In the list, the states at −42, −4.4, −0.6 and 0 are metals.", "Band gap (PBEsol): 0.45 eV, direct, at the zone-boundary point k = (0, 0.5, 0.5). Here k is in the reciprocal axes of the conventional cell."]}, "run_times": {"this_calculation": ["The learned potential PET-OMat, first guess at the structure, which DFT may not use (20 atoms): 13 s on 4 vCPUs (AMD EPYC).", "VASP, PBEsol single point, 38 runs: from 70 s (20 atoms, 24 k-points, spin-polarised, light settings) to 43 min (80 atoms, 16 k-points, spin-polarised, light settings) on 32 vCPUs, summing to 3.1 h.", "The learned potential PET-OMat, finite-difference Hessian to precondition DFT's relaxation, 8 runs: from 9 s (20 atoms) to 19 s (40 atoms) on 4 vCPUs, summing to 2.0 min.", "VASP, PBEsol relaxation, 8 runs (spin-polarised): from 8.7 min (20 atoms, 54 k-points, 6 steps) to 3.8 h (40 atoms, 48 k-points, 12 steps) on 32 vCPUs, summing to 8.1 h.", "VASP, PBEsol single point with band energies (20 atoms, 96 k-points, bands at 181 k-points, spin-polarised): 29 min on 32 vCPUs (Intel Xeon).", "Together these used 372 vCPU-hours."]}}